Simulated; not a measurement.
{"formula": "CaMg4V3O12", "space_group": "Cc", "property": "Bader charges", "method": {"name": "r²SCAN+U (U = 1 eV on V), with Bader's analysis of the density", "program": "our DFT code", "known_error": "In our tests on over 100 crystals, our DFT code's and VASP's mean charges of an element differed by 0.01 e in the median, and by about 0.3 e at most, in perchlorates, where our DFT code's match a calculation with all the electrons."}, "notes": ["Sites are numbered by element in the order of the structure's list, and are given only where an element's atoms differ by 0.05 e or more.", "A Bader charge is not an oxidation state: in a salt it's usually smaller, and in an alloy it also counts how the atoms share the space.", "Our own script averages the atoms' charges, and gives any maximum of the density on a bond between two like atoms of a non-metal or metalloid to those atoms.", "The remaining notes are on the crystal's structure and ground state.", "r²SCAN+U can choose the wrong magnetic order, or give one to a crystal that really has none.", "A U can give moments to a compound with one d electron that really has none, as it does the metal SrVO₃, and VO₂, whose ions really pair."], "caution": "The crystal's structure or ground state is in some doubt; see the notes after the results.", "structure": {"cell": {"a": 9.75, "b": 9.747, "c": 10.698, "beta": 116.22}, "sites": [["Ca", "4a", 0.0005, 0.131, 0.0004], ["Mg", "4a", 0.125, 0.3741, 0.2544], ["Mg", "4a", 0.1266, 0.131, 0.747], ["Mg", "4a", 0.2176, 0.3686, 0.9547], ["Mg", "4a", 0.2711, 0.1269, 0.5462], ["V", "4a", 0.3319, 0.1633, 0.2504], ["V", "4a", 0.4189, 0.4237, 0.75], ["V", "4a", 0.4948, 0.1213, 1.0005], ["O", "4a", 0.0202, 0.2667, 0.816], ["O", "4a", 0.0676, 0.4618, 0.4017], ["O", "4a", 0.0897, 0.0218, 0.3791], ["O", "4a", 0.1213, 0.2517, 0.59], ["O", "4a", 0.1974, 0.2803, 0.1197], ["O", "4a", 0.2288, 0.0086, 0.1775], ["O", "4a", 0.2859, 0.2324, 0.3873], ["O", "4a", 0.2899, 0.4696, 0.8126], ["O", "4a", 0.3216, 0.1986, 0.9086], ["O", "4a", 0.4043, 0.4733, 0.1145], ["O", "4a", 0.4399, 0.2625, 0.6946], ["O", "4a", 0.4664, 0.001, 0.6014]], "relaxed_in": "r²SCAN+U (U = 1 eV on V)", "starting_structure": "a guess, made by putting other elements into another crystal's structure, and relaxing or resizing it with learned potentials"}, "values": {"mean_charges_e": {"Ca": 1.59, "Mg": 1.77, "V": 2.24, "O": -1.28}, "charges_of_unlike_sites_e": {"V1": 2.12, "V2": 2.29, "V3": 2.3, "O1": -1.36, "O2": -1.24, "O3": -1.22, "O4": -1.25, "O5": -1.37, "O6": -1.37, "O7": -1.38, "O8": -1.24, "O9": -1.24, "O10": -1.22, "O11": -1.24, "O12": -1.24}, "mean_basin_volumes_Å3": {"Ca": 11.1, "Mg": 4.7, "V": 7.6, "O": 14.6}}, "ground_state": {"method": "r²SCAN+U", "program": "our DFT code", "energy_above_hull_meV_per_atom": 4, "magnetic_order": "ferromagnetic", "kind_of_order_is_decided_in_this_method": false}, "notes_on_the_results": {"notes": ["The remaining notes are on the crystal's structure and ground state.", "The magnetic order is undecided, since the lowest states are too close to rank with confidence."]}, "run_times": {"this_property": ["Our DFT code, r²SCAN+U single point with Bader charges (40 atoms, 96 k-points, spin-polarised): 2.0 min on 16 vCPUs (AMD EPYC)."]}}